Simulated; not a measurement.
{"formula": "Gd4GaSbS9", "space_group": "Aea2", "property": "the gap and the moments in a hybrid functional", "method": {"name": "a hybrid functional, starting from the crystal as relaxed in r²SCAN", "program": "dft", "settings": {"hybrid": "B3LYP"}, "run_in": "B3LYP", "as_run": ["The DFT code calculated the crystal as relaxed in r²SCAN, with no atom moved and in its magnetic order, in B3LYP, which has 20% exact exchange at every range, with parameters fitted to molecules."], "in_general": "Bands and any moments are made self-consistent in the hybrid from the ground state's magnetic order, with atoms held and without spin–orbit coupling. The less a crystal screens, the more exact exchange it needs. In our tests against 125 nonmagnetic solids' measured gaps, HSE06 was mostly nearer where PBE0 gave under 5 eV, which averaged 0.5 too wide. PBE0 was nearer above. Beyond 6.5 eV both fell short. The DFT code gives the levels and the moments, and our own scripts find the band edges among them."}, "notes": ["The DFT code calculated the crystal as relaxed in r²SCAN, with no atom moved and in its magnetic order, in B3LYP, which has 20% exact exchange at every range, with parameters fitted to molecules."], "values": {"band_gap_by_B3LYP_in_eV": 3.53}, "structure": {"cell": {"a": 13.603, "b": 13.979, "c": 14.227}, "sites": [["Gd", "8b", 0.0995, 0.1719, 0], ["Gd", "8b", 0.1041, 0.1102, 0.4509], ["Gd", "8b", 0.185, 0.1661, 0.718], ["Gd", "8b", 0.1878, 0.3906, 0.4909], ["Ga", "8b", 0.0909, 0.3951, 0.227], ["Sb", "8b", 0.1141, 0.4213, 0.7633], ["S", "4a", 0, 0, 0.0069], ["S", "4a", 0, 0, 0.6359], ["S", "8b", 0.011, 0.1925, 0.8198], ["S", "8b", 0.0697, 0.2536, 0.5747], ["S", "8b", 0.0812, 0.0936, 0.2543], ["S", "8b", 0.0997, 0.4097, 0.935], ["S", "8b", 0.1882, 0.3019, 0.1324], ["S", "8b", 0.1977, 0.4865, 0.3143], ["S", "8b", 0.2451, 0.2326, 0.3861], ["S", "8b", 0.247, 0.0581, 0.0702]], "relaxed_in": "r²SCAN", "starting_structure": "a measured one from the Crystallography Open Database"}, "notes_on_the_results": {"notes": ["Band gap (B3LYP): 3.53 eV, indirect, from a point near k = (0.36, 0.02, 0) to the zone-boundary point k = (0, 0, 1). The least direct gap is 3.60 eV, at the zone-boundary point k = (0, 0, 1). r²SCAN's own gap is 2.48 eV, and its least direct gap is 2.54 eV. Here k is in the reciprocal axes of the conventional cell.", "Moments in B3LYP: Gd1 6.97 (6.97 before), Gd2 6.97 (6.96 before), Gd3 6.97 (6.97 before), Gd4 6.97 (6.97 before) μB, with a net moment of 0.00 μB per formula unit."]}, "run_times": {"this_calculation": ["B3LYP single point with band energies (60 atoms, 4 k-points, bands at 2 k-points, spin-polarised): 7.4 min on 32 vCPUs (Intel Xeon)."]}}